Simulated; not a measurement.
{"formula": "MgF2", "space_group": "P4_2/mnm", "property": "point defect", "of": {"defect": "interstitial Li"}, "method": {"name": "HSE06 supercell at one k-point, with the atoms held where r²SCAN left them after a search in PBEsol, and corrected for its size", "program": "VASP 6.6.1, with our DFT code for the band gap and the permittivities, and pydefect 0.10.1 for the correction", "known_error": "This sort of defect wasn't checked systematically, but donors' levels deeper than 0.1 eV were 0.3 eV from measured ones on average, and anion vacancies' 0.5 eV."}, "notes": ["Charges from +1 to −1 were calculated, in a supercell of 78 atoms whose images lie 9.7 Å apart. There, at one mean-value k-point, away from Γ, VASP relaxed eight defect structures with PBEsol, and then, with r²SCAN, the best at each charge that the defect held. A relaxation stops, often at its first step in the second functional, once it is predicted to gain under 4 meV more in the first or 8 meV in the second, and that gain is counted. One that runs out of steps may have up to 50 meV left. The size correction (after Kumagai and Oba) uses a static permittivity of 4.6 to 5.4 by axis.", "Only its likeliest places were calculated, so a lower one may have been missed. Only the nearest neighbours are listed, so longer bonds may be left out.", "The remaining notes are on the crystal's structure and ground state.", "The gap of a halide in r²SCAN is typically 25 to 35% too narrow, by our tests."], "caution": "Some of these results are doubtful; see the notes after them.", "structure": {"cell": {"a": 4.622, "c": 3.046}, "sites": [["Mg", "2a", 0, 0, 0], ["F", "4f", 0.303, 0.303, 0]], "relaxed_in": "r²SCAN", "starting_structure": "a calculated one from the Materials Project"}, "values": {"host_band_gap_eV": 9.47, "stable_charges": [1, 0], "further_charges_may_be_stable": true, "transition_levels": [{"charges": "+1/0", "above_valence_band_eV": null, "below_conduction_band_eV": null}]}, "ground_state": {"method": "r²SCAN", "program": "our DFT code", "energy_above_hull_meV_per_atom": 0, "magnetic_order": "none"}, "notes_on_the_results": {"notes": ["VASP then ran HSE06 on two of the defect's structures and on the perfect cell, with the atoms held. Those are the states that were stable in r²SCAN or might become so, and the hybrid hasn't tested any other charge. The valence-band top is the perfect cell's highest level, moved by r²SCAN's step from its k-point to the true top, and the gap of 9.5 eV is HSE06's by our DFT code.", "As the Fermi level rises through the gap, the defect's charge goes from +1 to 0. (+1/0) isn't settled: at a charge of 0, no state was found that holds its electron, but with a calculated band mass of 0.53 free-electron masses that would be bound too tightly for a hydrogen-like model. It isn't known whether the defect can turn negative.", "Counting from the valence-band top, the study from r²SCAN's energies, in the same gap, has (+1/0) not settled.", "At a charge of +1, it has 6 F at 1.79 to 2.10 Å.", "In HSE06 some of the charge is in a band at a charge of 0, so that state is left out.", "These further numbers aren't settled. A state at a charge of 0 isn't counted, since some of the charge is in a band. If it is counted, then by HSE06's own states, at +1 and 0, (+1/0) lies 0.06 eV below the conduction-band bottom. The energy of so spread an electron depends on the cell. At its one k-point, the perfect crystal's lowest empty level lies 0.55 eV above the conduction-band bottom, and the electron gains up to 0.15 eV by exchange with itself.", "HSE06 often makes so wide a gap too narrow, by a few tenths of an eV or, in the widest, by over 2 eV, so levels may lie further from one edge or both than is given, and one just inside the true gap may be missed.", "The remaining notes are on the crystal's structure and ground state.", "The crystal's relaxation began in space group Pnnm with 6 atoms in the primitive cell, and ended within 0.03 Å of the higher symmetry of space group P4_2/mnm."]}, "run_times": {"this_property": ["Our DFT code, r²SCAN single point (6 atoms, 128 k-points): 4 s on 4 vCPUs (AMD EPYC).", "Our DFT code, HSE06 single point with band energies (6 atoms, 108 k-points, bands at 2 k-points): 10 s on 16 vCPUs (AMD EPYC).", "Our DFT code, r²SCAN single point with band energies (6 atoms, 490 k-points, bands at 4 k-points): 8 s on 4 vCPUs (AMD EPYC).", "Our DFT code, r²SCAN DFPT Γ-point phonons, permittivity and Born charges with their ground state (6 atoms, 128 k-points, further k-points of its own for the field's response): 13 s on 4 vCPUs (AMD EPYC).", "pydefect, finite-size charge corrections, 9 runs: 2 to 3 s each on 4 vCPUs (AMD EPYC), summing to 26 s.", "Its runs, timed or not, include those on the perfect crystal, and the semilocal search for the defect's structures."]}}